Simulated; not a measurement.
{"formula": "AgAlSe2", "space_group": "I-42d", "property": "relaxed structure and ground state", "method": {"name": "PBE", "program": "VASP 6.6.1", "in_general": "The crystal is relaxed with density functional theory in VASP, a plane-wave PAW code, using PBE, a GGA functional, with spin. DFT starts from a learned potential's guess (PET-MAD or PET-OMat) where that lies near the starting structure, and from the starting structure too where the guess goes far. A few collinear magnetic orders are tried wherever a moment survives, and the relaxation keeps the starting symmetry unless such an order lowers it. All this is at 0 K, for perfectly ordered crystals, without zero-point energy, spin–orbit coupling, a Hubbard U or long-range dispersion forces. VASP gives the energies, forces and stresses, and our own optimiser moves the atoms and the cell, with the stress corrected for the finite cutoff."}, "values": {"volume_Å3_per_atom": 25.26, "density_g_per_cm3": 4.81, "formation_energy_eV_per_atom": -0.619, "band_gap_eV": 1.1, "least_direct_gap_eV": 1.1, "magnetic_order": "none"}, "structure": {"cell": {"a": 6.027, "c": 11.124}, "sites": [["Ag", "4a", 0, 0, 0], ["Al", "4b", 0, 0, 0.5], ["Se", "8d", 0.2856, 0.25, 0.125]], "relaxed_in": "PBE", "starting_structure": "a measured one from the Crystallography Open Database", "before_relaxation": {"space_group": "I-42d", "cell": {"a": 5.956, "c": 10.75}, "sites": [["Ag", "4a", 0, 0, 0], ["Al", "4b", 0, 0, 0.5], ["Se", "8d", 0.27, 0.25, 0.125]]}}, "measured": ["Measured at an unlisted temperature: a = 5.956 Å and c = 10.750 Å (Hahn et al., Zeitschrift für anorganische und allgemeine Chemie, 1953; COD 1509160). The relaxed volume is 6.0% larger. In the measured cell, the relaxed fractional coordinates put every atom within 0.10 Å of its measured place."], "notes_on_the_results": {"notes": ["Relaxed AgAlSe₂: space group I-42d, 8 atoms in the primitive cell, 25.26 Å³ per atom, 4.81 g/cm³", "Neighbours: Ag has 4 Se at 2.68 Å [AgSe₄ tetrahedron, angles 106 to 117°]. Al has 4 Se at 2.42 Å [AlSe₄ tetrahedron]. Se has 2 Al at 2.42 Å (116° apart) and 2 Ag at 2.68 Å.", "Formation energy: −0.619 eV per atom, from fcc Ag (space group Fm-3m), fcc Al (space group Fm-3m) and trigonal Se (space group P3_121).", "Magnetism: no moments survive from a start with parallel spins.", "Band gap (PBE): 1.10 eV, direct, at Γ."]}, "run_times": {"this_calculation": ["VASP, PBE single point, 2 runs (8 atoms): 20 s (3×3×3 k-mesh, spin-polarised, light settings) and 28 s (5×5×5 k-mesh) on 16 vCPUs (Intel Xeon).", "The learned potential PET-OMat, finite-difference Hessian to precondition DFT's relaxation (8 atoms): 17 s on 4 vCPUs (Intel Xeon).", "VASP, PBE relaxation (8 atoms, 3×3×3 k-mesh, 2 steps): 20 s on 16 vCPUs (Intel Xeon).", "VASP, PBE single point with band energies (8 atoms, 75 k-points, bands at 52 k-points): 40 s on 16 vCPUs (AMD EPYC).", "Together these used 30 vCPU-minutes."]}}